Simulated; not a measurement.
{"material": "amorphous SiO₂/largely crystalline HfO₂ with an oxide layer of 50% In and 50% La, at 10.9×10¹⁴ cations/cm²", "family": "thinner and thicker dipole layers between amorphous silica and largely crystalline hafnia", "design": {"dopant": "In", "codopant": "La", "share": 50, "cations": 12}, "added_cations_1e14_per_cm2": {"In": 5.44, "La": 5.44}, "method": "Learned potentials made this structure. NEP89 quenched the two films, and PET-MAD relaxed them, and then, with every mass set to 25 u, melted the middle of the stack at 5000 K, held it at 3200 K for 4.5 ps, cooled it to 1400 K in 9 ps and then to 100 K, and relaxed it. r²SCAN at 500 eV (PAW, Γ point, dipole correction) then relaxed it for up to 12 steps, towards 0.12 eV/Å. Atoms tagged 0 stayed where the potentials put them, and those tagged 2 moved as one body. The undoped stacks' and crystalline oxides' values were calculated beforehand in the DFT code, with the same PAW files. A threshold shift is the vacuum step of a blank, which is the same stack with a layer of HfO₂, less this stack's. The blank's layer has as many cations as this one. What HSE06 adds to the blank is taken from a blank with eight. No cell was tested for whether bonds still join the silica to the hafnia.", "check_against_measurements": "At this dose the method failed its check. With La, Al and Y, mean shifts from the blank were 0.37 V off, where predicting no shift gives 0.29, though the three came out in the measured order. From the stack with no layer, which wasn't the check's zero, they were 0.20 V off. The measured values were interpolated or scaled from other doses, and the other elements and quantities are unchecked at this one. No measured shift was compared for In. Measured with La alone, in other stacks: −55 mV for each 10¹⁴/cm² (Suarez-Segovia et al., IEEE Electron Device Letters), and −0.35 V from a cap of unknown dose (Sato et al., VLSI Symposium 2008).", "limits": "There is no silicon channel, gate metal or fixed charge, and the layer was put at the interface by hand. The potentials have no explicit long-range electrostatics. PET-MAD's energies favour large dipoles more than r²SCAN's do, so it probably exaggerates differences between layers. The slab's free faces can set its gap. The melt's height is fixed by an assumed volume for each oxide, which the added thickness mostly repeats.", "note": "This is one small glass. Its step scatters from glass to glass by 0.6 to 1.2 V, depending on the layer, so only the mean of many is a prediction. A state's shares are as the DFT code divides it among the atoms, and another division would give other shares.", "zero_of_the_shifts": "The blank only adds HfO₂ to HfO₂, which should shift nothing, yet its vacuum step lies 0.41 ± 0.05 V from that of the stack with no layer, for an unknown cause. So the zero of these shifts is unsure by about that much, and those from the blank were mostly more negative than the measured ones.", "threshold_shift_of_all_cells_V": {"mean": -0.712, "standard_error": 0.066, "cells": 126, "mean_from_the_stack_with_no_layer": -0.309}, "r2SCAN": {"vacuum_step_hafnia_less_silica_eV": -0.866, "slab_gap_eV": 2.944, "highest_filled_state_shares": {"Si": 0.0, "O": 0.91, "Hf": 0.06, "In": 0.0, "La": 0.02}, "lowest_empty_state_shares": {"Si": 0.04, "O": 0.59, "Hf": 0.02, "In": 0.32, "La": 0.03}, "threshold_shift_V": -0.637, "largest_force_left_eV_per_angstrom": 0.093, "dopants": {"In": {"effective_coordination_number": 4.39, "oxygen_bond_angstrom": 2.097, "share_of_its_oxygens_on_Si": 0.38, "share_of_its_oxygens_on_Hf": 0.38}, "La": {"effective_coordination_number": 5.45, "oxygen_bond_angstrom": 2.442, "share_of_its_oxygens_on_Si": 0.21, "share_of_its_oxygens_on_Hf": 0.64}}, "Si_O_Si_bridges": 43, "oxygens_on_one_Si": 10, "O_O_bonds": 0}, "structure_from_the_learned_potentials": {"cell_angstrom": [10.5, 10.5, 31.0], "elements": "Si O O Si O O Si O O O O O O O O O O O Si Si O Si O O O O Si Si O O Si O O Si Si O Si O Si Si O O O O Si Si O O O O O O O Si Si O O O Si Si Si O O Si O O O Si O O O Si O O O O Hf O O O O Hf O O O O Hf O O O O O O Hf O Hf O O Hf O O O O Hf Hf Hf Hf Hf O Hf Hf Hf Hf O Hf Hf Hf O Hf O O O O Hf O Hf O O O O O O O O O O Hf O O Hf O Hf O O O In O O O O La O In La O O La In La In O O O In In O O La O O O O La O", "tags": "001001101000110110010000100110111011001001111000011011011100100101110101111211211112112222121222212212221121211121221122111221112212122211222112111111111111111111111111111111", "positions_angstrom": [[9.808, 4.388, 6.289], [6.827, 3.411, 8.083], [7.589, 6.287, 12.107], [0.954, 9.727, 6.737], [6.502, 7.398, 5.741], [4.924, 6.997, 10.14], [2.932, 4.487, 9.422], [2.878, 5.903, 8.645], [8.501, 7.881, 10.021], [0.759, 0.532, 5.751], [5.803, 4.938, 6.293], [9.678, 7.114, 7.744], [4.222, 5.869, 13.029], [3.986, 1.058, 12.003], [9.866, 4.404, 7.904], [2.766, 8.239, 9.31], [7.59, 0.47, 14.252], [4.779, 7.23, 7.578], [6.358, 0.833, 6.725], [7.958, 0.168, 12.706], [8.28, 4.0, 5.895], [10.03, 7.358, 6.181], [0.396, 3.266, 5.796], [7.738, 0.859, 7.623], [6.694, 4.51, 10.459], [0.888, 8.255, 6.055], [6.811, 3.658, 6.486], [9.32, 9.139, 10.647], [2.774, 9.532, 11.45], [4.859, 0.7, 7.441], [10.282, 4.066, 9.45], [2.218, 7.014, 11.633], [8.583, 3.999, 12.551], [3.263, 0.778, 7.875], [5.882, 3.511, 9.421], [3.183, 4.61, 11.028], [3.914, 7.117, 8.921], [10.159, 9.804, 7.759], [5.595, 1.595, 11.824], [6.037, 6.415, 6.936], [4.265, 3.652, 8.902], [0.484, 2.457, 13.319], [5.762, 2.17, 10.336], [1.418, 3.953, 9.308], [2.826, 5.618, 12.233], [0.844, 1.93, 6.601], [7.196, 6.24, 8.094], [6.655, 10.052, 5.744], [10.175, 5.834, 5.615], [1.259, 1.12, 11.298], [10.043, 2.798, 10.469], [2.39, 1.992, 7.164], [0.407, 8.735, 10.625], [2.731, 0.626, 10.994], [7.415, 8.677, 6.138], [8.688, 9.305, 12.145], [9.058, 1.289, 12.289], [3.184, 0.883, 9.489], [9.21, 0.554, 8.27], [8.287, 7.394, 8.513], [10.473, 2.023, 11.86], [6.299, 2.237, 5.88], [8.869, 8.301, 5.493], [1.951, 8.295, 10.702], [10.222, 1.77, 7.801], [9.316, 5.165, 10.238], [6.537, 0.27, 11.868], [8.092, 4.887, 11.33], [7.6, 8.695, 7.78], [9.056, 0.049, 9.827], [2.43, 9.941, 7.405], [0.756, 5.65, 14.37], [7.676, 3.18, 20.629], [4.868, 10.414, 15.172], [6.294, 5.673, 21.893], [6.265, 9.095, 25.495], [7.741, 7.073, 17.889], [4.379, 7.379, 16.129], [2.767, 9.098, 25.497], [2.882, 5.353, 21.829], [4.616, 5.604, 19.93], [5.796, 1.683, 15.08], [9.996, 2.69, 21.403], [4.512, 6.692, 23.493], [9.648, 5.763, 21.774], [2.806, 7.849, 21.343], [4.51, 2.694, 25.069], [9.763, 6.656, 25.454], [1.014, 9.417, 23.684], [2.764, 3.843, 25.507], [9.5, 3.43, 18.444], [6.261, 1.401, 25.44], [4.781, 2.934, 20.067], [2.764, 0.032, 23.964], [1.006, 1.446, 23.484], [6.266, 0.032, 23.967], [4.51, 1.442, 23.483], [1.024, 4.977, 19.974], [9.765, 0.036, 23.97], [9.765, 9.1, 25.502], [0.479, 7.958, 20.164], [4.515, 9.415, 23.678], [8.014, 1.445, 23.488], [4.515, 7.948, 25.074], [0.944, 1.28, 21.353], [8.154, 1.39, 21.35], [1.011, 2.694, 25.074], [3.122, 4.221, 20.112], [6.258, 3.843, 25.497], [1.137, 6.639, 21.335], [7.791, 6.831, 21.307], [9.456, 4.232, 20.271], [8.017, 7.948, 25.074], [7.918, 8.096, 19.679], [6.262, 5.283, 23.973], [2.762, 5.284, 23.979], [4.6, 6.997, 21.392], [2.688, 0.16, 21.799], [1.014, 7.95, 25.079], [9.762, 1.404, 25.444], [4.732, 8.042, 19.393], [0.683, 0.739, 19.45], [4.589, 0.12, 19.715], [9.764, 5.286, 23.98], [8.017, 6.694, 23.492], [4.239, 6.556, 18.127], [7.923, 0.615, 19.435], [6.301, 0.539, 21.712], [8.014, 4.168, 23.687], [8.018, 9.417, 23.682], [2.519, 2.556, 21.061], [2.764, 6.655, 25.45], [6.094, 5.746, 17.531], [2.76, 1.401, 25.435], [1.013, 4.17, 23.692], [6.267, 6.652, 25.444], [6.316, 9.469, 19.668], [9.732, 0.172, 21.878], [4.509, 4.165, 23.682], [8.012, 2.697, 25.074], [9.761, 3.845, 25.506], [4.345, 1.338, 21.23], [3.206, 4.698, 18.058], [1.01, 6.697, 23.496], [6.627, 8.934, 17.69], [8.253, 6.183, 14.191], [10.155, 6.612, 13.723], [0.059, 4.498, 15.294], [1.754, 6.426, 15.412], [10.281, 1.465, 16.285], [1.945, 1.211, 15.561], [7.033, 4.645, 14.81], [5.689, 6.948, 11.951], [4.913, 4.983, 15.216], [7.967, 5.584, 19.607], [5.855, 2.448, 13.149], [0.799, 5.389, 17.505], [3.948, 9.605, 13.354], [6.534, 3.612, 18.658], [9.594, 1.305, 18.206], [6.223, 8.263, 21.464], [9.54, 6.673, 17.415], [6.905, 2.34, 16.54], [2.407, 8.315, 16.031], [6.004, 8.724, 15.656], [2.209, 9.634, 14.349], [5.558, 8.397, 13.388], [2.271, 9.28, 19.42], [1.754, 4.994, 13.241], [7.552, 7.426, 15.686], [2.188, 10.079, 17.093], [4.143, 2.731, 15.437], [8.98, 2.814, 14.61], [2.354, 7.316, 17.981]]}, "structure_after_r2SCAN": {"cell_angstrom": [10.5, 10.5, 31.0], "elements": "Si O O Si O O Si O O O O O O O O O O O Si Si O Si O O O O Si Si O O Si O O Si Si O Si O Si Si O O O O Si Si O O O O O O O Si Si O O O Si Si Si O O Si O O O Si O O O Si O O O O Hf O O O O Hf O O O O Hf O O O O O O Hf O Hf O O Hf O O O O Hf Hf Hf Hf Hf O Hf Hf Hf Hf O Hf Hf Hf O Hf O O O O Hf O Hf O O O O O O O O O O Hf O O Hf O Hf O O O In O O O O La O In La O O La In La In O O O In In O O La O O O O La O", "tags": "001001101000110110010000100110111011001001111000011011011100100101110101111211211112112222121222212212221121211121221122111221112212122211222112111111111111111111111111111111", "positions_angstrom": [[9.808, 4.388, 6.289], [6.827, 3.411, 8.083], [7.682, 6.354, 12.0], [0.954, 9.727, 6.737], [6.502, 7.398, 5.741], [4.925, 7.01, 10.127], [2.94, 4.493, 9.425], [2.878, 5.903, 8.645], [8.518, 7.9, 10.006], [0.759, 0.532, 5.751], [5.803, 4.938, 6.293], [9.678, 7.114, 7.744], [4.296, 5.988, 12.965], [4.035, 1.144, 11.951], [9.866, 4.404, 7.904], [2.774, 8.255, 9.259], [7.526, 0.334, 14.264], [4.779, 7.23, 7.578], [6.358, 0.833, 6.725], [7.982, 0.167, 12.721], [8.28, 4.0, 5.895], [10.03, 7.358, 6.181], [0.396, 3.266, 5.796], [7.738, 0.859, 7.623], [6.655, 4.604, 10.4], [0.888, 8.255, 6.055], [6.811, 3.658, 6.486], [9.335, 9.151, 10.644], [2.796, 9.612, 11.362], [4.859, 0.7, 7.441], [10.29, 4.063, 9.442], [2.29, 7.09, 11.577], [8.513, 3.922, 12.365], [3.263, 0.778, 7.875], [5.877, 3.553, 9.402], [3.216, 4.642, 11.022], [3.914, 7.117, 8.921], [10.159, 9.804, 7.759], [5.649, 1.646, 11.774], [6.037, 6.415, 6.936], [4.265, 3.652, 8.902], [0.444, 2.682, 13.28], [5.818, 2.207, 10.29], [1.425, 3.956, 9.321], [2.9, 5.706, 12.189], [0.844, 1.93, 6.601], [7.196, 6.24, 8.094], [6.655, 10.052, 5.744], [10.175, 5.834, 5.615], [1.298, 1.226, 11.378], [10.026, 2.777, 10.426], [2.39, 1.992, 7.164], [0.426, 8.786, 10.584], [2.744, 0.714, 10.989], [7.415, 8.677, 6.138], [8.691, 9.3, 12.138], [9.124, 1.264, 12.364], [3.16, 0.956, 9.472], [9.21, 0.554, 8.27], [8.287, 7.394, 8.513], [10.449, 2.1, 11.87], [6.299, 2.237, 5.88], [8.869, 8.301, 5.493], [1.974, 8.362, 10.654], [10.222, 1.77, 7.801], [9.336, 5.188, 10.191], [6.615, 0.355, 11.817], [8.075, 4.936, 11.244], [7.6, 8.695, 7.78], [9.055, 0.06, 9.825], [2.43, 9.941, 7.405], [0.77, 6.046, 14.102], [7.795, 3.807, 20.408], [4.767, 10.678, 14.998], [6.405, 6.303, 21.612], [6.369, 9.735, 25.215], [7.938, 7.63, 17.659], [4.463, 7.835, 15.845], [2.871, 9.738, 25.217], [2.996, 5.958, 21.546], [4.744, 6.196, 19.653], [5.534, 2.004, 14.973], [10.112, 3.295, 21.116], [4.616, 7.332, 23.213], [9.754, 6.364, 21.503], [2.91, 8.441, 21.044], [4.614, 3.334, 24.789], [9.867, 7.296, 25.174], [1.118, 10.057, 23.404], [2.867, 4.483, 25.226], [9.603, 4.004, 18.191], [6.365, 2.041, 25.16], [4.894, 3.548, 19.857], [2.868, 0.672, 23.683], [1.11, 2.086, 23.204], [6.37, 0.672, 23.687], [4.613, 2.082, 23.203], [1.128, 5.573, 19.685], [9.869, 0.676, 23.69], [9.869, 9.74, 25.222], [0.533, 8.619, 19.984], [4.618, 10.055, 23.398], [8.118, 2.085, 23.208], [4.619, 8.588, 24.793], [1.058, 1.889, 21.091], [8.249, 1.996, 21.094], [1.115, 3.334, 24.794], [3.236, 4.824, 19.847], [6.362, 4.483, 25.216], [1.238, 7.259, 21.057], [7.906, 7.455, 21.042], [9.576, 4.841, 20.02], [8.12, 8.588, 24.794], [8.054, 8.712, 19.415], [6.366, 5.923, 23.693], [2.866, 5.924, 23.699], [4.71, 7.606, 21.109], [2.793, 0.766, 21.512], [1.118, 8.59, 24.799], [9.866, 2.044, 25.164], [4.816, 8.651, 19.102], [0.818, 1.334, 19.19], [4.719, 0.745, 19.412], [9.868, 5.926, 23.7], [8.121, 7.334, 23.212], [4.363, 7.15, 17.854], [7.992, 1.226, 19.176], [6.397, 1.161, 21.457], [8.118, 4.808, 23.407], [8.122, 10.057, 23.401], [2.617, 3.156, 20.75], [2.868, 7.295, 25.17], [6.24, 6.312, 17.289], [2.864, 2.041, 25.155], [1.117, 4.81, 23.412], [6.371, 7.293, 25.164], [6.414, 10.044, 19.356], [9.831, 0.792, 21.6], [4.613, 4.806, 23.402], [8.116, 3.337, 24.794], [9.865, 4.485, 25.226], [4.45, 1.921, 20.956], [3.387, 5.228, 17.762], [1.114, 7.337, 23.216], [6.76, 9.466, 17.404], [8.478, 6.647, 14.049], [10.311, 7.006, 13.251], [-0.2, 5.085, 15.015], [1.748, 6.816, 15.162], [10.223, 1.967, 16.065], [1.806, 1.55, 15.147], [7.142, 5.17, 14.572], [5.789, 7.026, 11.896], [5.059, 5.352, 15.19], [8.08, 6.188, 19.345], [5.917, 2.556, 13.071], [0.897, 5.788, 17.232], [3.964, 9.638, 13.28], [6.612, 4.248, 18.499], [9.696, 1.852, 18.02], [6.321, 8.879, 21.163], [9.769, 7.233, 17.278], [6.697, 2.926, 16.243], [2.408, 8.705, 15.838], [6.272, 9.22, 15.346], [2.155, 9.865, 14.084], [5.663, 8.572, 13.22], [2.344, 9.867, 19.132], [1.796, 5.14, 13.198], [7.817, 7.909, 15.508], [2.089, 10.509, 16.803], [3.937, 3.061, 15.186], [8.802, 3.211, 14.536], [2.434, 7.786, 17.777]]}, "run_times": ["melt and quench of 2 cells with the learned potential PET-MAD, 64 runs (174 atoms): 2,218 to 4,965 s each on 4 vCPUs (AMD EPYC, Intel Xeon).", "r²SCAN relaxation, 128 runs (174 atoms): 149 to 1,180 s each on 16 vCPUs (AMD EPYC, Intel Xeon).", "HSE06 single point, 4 runs (174 atoms): 470 to 795 s each on 16 vCPUs (AMD EPYC, Intel Xeon)."]}